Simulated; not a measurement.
{"formula": "Fr3AmF8", "space_group": "I4/mmm", "property": "band gap", "method": {"name": "HSE06, without phonons or spin–orbit coupling", "program": "our DFT code", "known_error": "We have no test on such magnets, and in our tests on four magnetic dioxides of actinides HSE06 missed the measured gap by 0.3 eV on average."}, "notes": ["The least direct gap is taken within one spin.", "With americium this gap may depend on the code: in our one test, of its diiodide, VASP's was 0.4 eV narrower than our DFT code's.", "HSE06's band edges were sought on its k-mesh, at points where the ground state's bands lie at or near their edges, and where its own levels pointed to a narrower gap. So a place that symmetry doesn't fix is usually taken from those bands, and is only rough.", "Spin–orbit coupling, which is left out, splits a partly filled f shell, and may change this gap markedly.", "Coordinates of k are in the reciprocal axes of the conventional cell.", "The remaining notes are on the crystal's structure and ground state.", "Nearly all the compounds of Am and Fr from which the hull is built are copies of like elements' compounds, so a missing competing phase is likelier than usual.", "A partly filled 5f shell has several states in r²SCAN, and a calculation can end in one that is up to 0.1 eV per atom above the lowest, with another gap and another ranking of the magnetic orders. In our tests against measurement, r²SCAN bound trivalent americium too weakly, by about 0.8 eV for each Am atom, and tetravalent by 0.4. So it can make americium divalent where it really isn't.", "The ground state's moments on americium are the spins alone, without the orbital moments that spin–orbit coupling brings. In trivalent americium, the usual kind, the orbital moment cancels the spin, so americium may really have no moment.", "r²SCAN puts the filled 5f levels of americium too high and the empty ones too low, so the real gap may be much wider than r²SCAN's, as it was by 1.5 to 2 eV in our tests of three dioxides.", "r²SCAN can choose the wrong magnetic order, or give one to a crystal that really has none."], "caution": "The crystal's structure or ground state is in some doubt; see the notes after the results.", "values": {"band_gap_eV": 2.33, "gap_type": "indirect, but nearly direct", "valence_top_at": "Γ", "conduction_bottom_at": "near k = (0.25, 0.25, 0)", "least_direct_gap_eV": 2.35, "least_direct_gap_at": "near k = (0.23, 0.23, 0)", "band_gap_with_spin_orbit_eV": null}, "structure": {"cell": {"a": 6.528, "c": 12.983}, "sites": [["Fr", "2a", 0, 0, 0], ["Fr", "4d", 0, 0.5, 0.25], ["Am", "2b", 0, 0, 0.5], ["F", "16m", 0.1917, 0.1917, 0.401]], "relaxed_in": "r²SCAN", "starting_structure": "a guess, made by putting other elements into another crystal's structure, with its cell estimated from like compounds, by learned potentials and a fit to DFT's volumes"}, "ground_state": {"method": "r²SCAN", "program": "our DFT code", "energy_above_hull_meV_per_atom": 0, "band_gap_eV": 0.93, "band_gap_with_spin_orbit_eV": 0.86, "magnetic_order": "ferromagnetic", "kind_of_order_is_decided_in_this_method": false}, "notes_on_the_results": {"notes": ["Both edges belong to the majority spin.", "HSE06 with spin–orbit coupling isn't set up here for magnets. The change that the coupling makes in r²SCAN would leave a gap of 2.26 eV, but what it does to this partly filled shell there needn't hold in HSE06.", "The remaining notes are on the crystal's structure and ground state.", "The magnetic order is undecided, since the lowest states are too close to rank with confidence."]}, "run_times": {"this_property": ["Our DFT code, HSE06 single point with band energies, 2 runs (12 atoms, 32 k-points, bands at 3 k-points, spin-polarised): 3.6 to 3.9 min each on 32 vCPUs (Intel Xeon).", "Our DFT code, PBEsol+U single point, 2 runs (12 atoms, 16 k-points, spin-polarised): 21 to 23 s each on 4 vCPUs (Intel Xeon).", "Our DFT code, PBEsol+U search for the lowest filling of the orbitals (12 atoms, 16 k-points, spin-polarised, light settings): 3.7 min on 4 vCPUs (Intel Xeon).", "Together these used 4.3 vCPU-hours."]}}